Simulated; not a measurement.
{"formula": "LiMgAlF6", "space_group": "P321", "property": "lattice thermal conductivity", "of": {"temperature_K": 600}, "method": {"name": "the phonons' Boltzmann equation with three-phonon, four-phonon and isotope scattering, and wave-like tunnelling between branches, on forces from r²SCAN", "program": "The DFT code, phono3py 4.13 and FourPhonon 1.3, with our own scripts for the force constants", "known_error": "In our test of r²SCAN near 300 K on 7 crystals with such strongly damped phonons, it was typically a factor of 1.4 from the measured value, and mostly too low."}, "notes": ["The crystal is taken as perfectly ordered, and any mixing of its elements on one kind of site, as in a solid solution, would usually lower the conductivity, and greatly if their masses differ widely.", "The conductivity is a mean over directions, for the perfect lattice as it is at 0 K, whether or not that survives to this temperature.", "The force constants were fitted to the forces in 52 randomly displaced supercells, with Born charges found by perturbation theory with r²SCAN.", "The strongest bonds set the cubic forces' share, which says little of a loosely held atom.", "The carriers' medians are weighted by the heat that each mode carries, and that of the free path needn't be the product of the other two. These medians follow whichever modes still carry the heat, so more scattering can raise them.", "Branches are counted from the lowest at each wavevector.", "The phonons' mesh has 225 wavevectors, and a listed mode's share of the heat is that of all its equivalent wavevectors together. The modes nearest Γ also stand for the longer waves that the mesh misses, so their shares, and those of the lowest frequencies, depend on the mesh.", "Tunnelling between branches is in the conductivity, and is left out of the shares of the heat and of the medians.", "An element's sites are numbered in the order in which the structure lists them.", "Wavevectors q are in the reciprocal axes of the conventional cell.", "The remaining notes are on the crystal's structure and ground state.", "The gap of a halide in r²SCAN is typically 25 to 35% too narrow, by our tests."], "caution": "Some of these results are doubtful; see the notes after them.", "values": {"conductivity_W_per_m_K": 3.2, "conductivity_by_axis_W_per_m_K": {"a": 3.3, "b": 3.3, "c": 3.1}, "isotopically_pure_conductivity_W_per_m_K": 3.3, "conductivity_in_100_nm_grains_W_per_m_K": 2.9, "conductivity_by_axis_within_one_100_nm_grain_W_per_m_K": {"a": 3.0, "b": 3.0, "c": 2.8}, "frequency_below_which_heat_is_carried_in_100_nm_grains_cm-1": {"50%": 85, "90%": 236}, "percent_of_heat_by_the_lowest_three_branches_in_100_nm_grains": 71, "lattice_thermal_diffusivity_mm2_per_s": 0.84, "isochoric_heat_capacity_MJ_per_m3_K": 3.88, "heat_carriers": {"median_free_path_nm": 10, "median_speed_km_per_s": 3.6, "median_lifetime_ps": 2.4, "percent_of_heat_capacity_that_carries_half_the_heat": 0.72}, "frequency_below_which_heat_is_carried_cm-1": {"50%": 80, "90%": 212}, "percent_of_heat_by_frequency_cm-1": {"0 to 50": 21, "50 to 100": 41, "100 to 150": 24, "150 to 200": 3, "200 to 250": 3, "250 to 300": 2, "300 to 350": 1, "over 350": 5}, "percent_of_heat_by_branch": {"1": 30, "2": 22, "3": 22, "4": 5, "5": 2, "6": 3, "7 to 81": 15}, "modes_that_carry_the_most_heat": [{"branch": 3, "at": "q = (1/5, 0, 0)", "equivalent_wavevectors": 6, "frequency_cm-1": 65, "speed_km_per_s": 6.8, "lifetime_ps": 4.2, "percent_of_heat": 7.1}, {"branch": 1, "at": "q = (1/5, 0, 0)", "equivalent_wavevectors": 6, "frequency_cm-1": 37, "speed_km_per_s": 4.1, "lifetime_ps": 9.0, "percent_of_heat": 5.5}, {"branch": 1, "at": "q = (0, 1/5, 1/9)", "equivalent_wavevectors": 6, "frequency_cm-1": 46, "speed_km_per_s": 3.7, "lifetime_ps": 10, "percent_of_heat": 4.5}, {"branch": 1, "at": "q = (1/5, 0, 1/9)", "equivalent_wavevectors": 6, "frequency_cm-1": 44, "speed_km_per_s": 3.5, "lifetime_ps": 9.8, "percent_of_heat": 3.8}, {"branch": 2, "at": "q = (1/5, 0, 0)", "equivalent_wavevectors": 6, "frequency_cm-1": 38, "speed_km_per_s": 4.0, "lifetime_ps": 5.8, "percent_of_heat": 3.4}, {"branch": 3, "at": "q = (0, 0, 1/9)", "equivalent_wavevectors": 2, "frequency_cm-1": 52, "speed_km_per_s": 6.1, "lifetime_ps": 7.3, "percent_of_heat": 3.2}, {"branch": 2, "at": "q = (0, 1/5, 1/9)", "equivalent_wavevectors": 6, "frequency_cm-1": 53, "speed_km_per_s": 4.2, "lifetime_ps": 5.4, "percent_of_heat": 2.9}, {"branch": 3, "at": "q = (1/5, 0, 1/9)", "equivalent_wavevectors": 6, "frequency_cm-1": 86, "speed_km_per_s": 6.5, "lifetime_ps": 2.1, "percent_of_heat": 2.7}], "heat_capacity_weighted_anharmonic_linewidth_percent_of_frequency": 5.2, "that_linewidth_without_four_phonon_scattering_percent": 3.3, "cubic_forces_at_classical_thermal_displacements_percent_of_harmonic": 23, "four_phonon_percent_of_heat_carrying_phonons_scattering": 11, "tunnelling_percent_of_conductivity": 36}, "structure": {"cell": {"a": 8.298, "c": 4.508}, "sites": [["Li", "3e", 0.298, 0, 0], ["Mg", "3f", 0.6404, 0, 0.5], ["Al", "1b", 0, 0, 0.5], ["Al", "2d", "1/3", "2/3", 0.0048], ["F", "6g", 0.0959, 0.8862, 0.2801], ["F", "6g", 0.1268, 0.5516, 0.2332], ["F", "6g", 0.2189, 0.7595, 0.7784]], "relaxed_in": "r²SCAN", "starting_structure": "a calculated one from the Materials Project"}, "ground_state": {"method": "r²SCAN", "program": "dft", "energy_above_hull_meV_per_atom": 0, "magnetic_order": "none"}, "notes_on_the_results": {"notes": ["The conductivity would be 9% higher without four-phonon scattering, and unchanged in the relaxation-time approximation.", "Our own correction for the longest sound waves, which phono3py's mesh samples poorly, gives 11% of the conductivity.", "The grains' walls are taken to scatter every phonon. The conductivity in grains includes 1.2 W/(m K) of tunnelling, which was calculated again with the walls' scattering added to the modes' widths. The values by axis within one grain include tunnelling.", "Tunnelling isn't calculated again for the mean values without four-phonon scattering and with one isotope of each element, but is held at 1.2 W/(m K).", "By the fitted force constants, the lowest optical mode at Γ is 125 cm⁻¹, with 79% of its kinetic energy on F (53% on F1 and 15% on F2) and 19% on Al (13% on Al1); and the lowest mode of the waves that double the cell, at M, is 86 cm⁻¹, with 69% of its kinetic energy on F (24% on F3 and 23% on F1), 16% on Al (11% on Al2) and 12% on Mg. A mode can be low because its atoms are heavy, so these shares needn't show which atom is held most loosely.", "At 600 K its phonons are strongly damped. Heat then also shifts their frequencies, which is left out, and can change the value by a third or more.", "A separate calculation of its harmonic spectrum, by frozen waves, found no imaginary mode at its own wavevectors."]}, "run_times": {"this_property": ["Drawing of randomly displaced supercells: 2 s on 4 vCPUs (AMD EPYC).", "r²SCAN single point, 54 runs: from 6 s (135 atoms, 2 k-points) to 21 s (135 atoms, 2×2×2 k-mesh) on 16 vCPUs, summing to 9.8 min.", "r²SCAN single point, 2 runs (108 atoms, 2 k-points): 20 to 21 s each on 4 vCPUs (AMD EPYC).", "r²SCAN DFPT permittivity and Born charges with their ground state (27 atoms, 36 k-points, further k-points of its own for the field's response): 14 s on 16 vCPUs (AMD EPYC).", "phono3py and FourPhonon, phonon Boltzmann transport with three-phonon scattering and randomly sampled four-phonon processes, after a fit of force constants to given forces (27 atoms, 225 three-phonon q-points): 4.8 min on 16 vCPUs (AMD EPYC).", "Together these used 4.0 vCPU-hours."]}}